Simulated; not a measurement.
{"step": "AlCl* + H* → Al* + HCl*", "face": "W(110)", "about": "Part of a network of reactions for the thermal atomic layer deposition of W on itself. The slab was cut from the crystal at rev-vdW-DF2's lattice (a = 3.172 Å), and is 6.7 Å thick, with its lowest 50% of atoms held. In rev-vdW-DF2's tests of this slab with Cl, CO and an adatom, a finer k-mesh than the energies' moved an energy of adsorption by up to 0.04 eV (2.1%), a wider cell (where the site was the same) by 0.010 eV (0.5%), and more held layers by 0.02 eV (0.8%), where the percentages are of those energies' mean size.", "method": "Plane-wave PAW DFT in our DFT code. rev-vdW-DF2 made the structures and vibrations, from starts that learned potentials proposed, and r²SCAN+rVV10, optB88-vdW and RPBE are single points on those structures. optB88-vdW is close kin to rev-vdW-DF2, so their agreement shows little, and RPBE has no dispersion, so it binds large fragments too weakly. A star marks what is adsorbed. Each fragment is alone in its cell on a clean face, where a film that grows is crowded and rough. Energies are electronic, with no zero-point energy unless they say so. The slab is W64, with its lowest 32 atoms held, in a cell of 1.14 nm² by 25 Å, with a dipole correction. Its k-mesh is 3×3 for structures and 3×3 for energies, which are extrapolated from a Gaussian smearing of 0.2 eV. Each energy had a search for lower electronic states. rev-vdW-DF2's also tested for a magnet, and the other methods have spin only where it found one. Wavenumbers are with the slab held still, so by the reduced mass the stretch of a bond to one of its atoms is too low, by up to about half where that atom is much the lighter. Reactants and products are each at their lowest found, and apart, from runs that aren't among those timed here. Atoms count as bonded within 1.22 times the sum of their covalent radii plus 0.1 Å, and hollows of different stacking aren't told apart.", "search": "The learned potential PET-MAD began 18 scans and 40 guesses with the bonds half made, and refined the lowest, which it also tried at 24 other places. Another learned potential climbed from 32 copies of the lowest tops. DFT tried 2 of the lowest paths, and a lower one may exist. Moves between sites and conformers are taken to be faster than the step. One calculator jumped between all these structures, which is the likely cause of any warning on its trajectory's energy.", "known_errors": ["Against 15 barriers of small molecules on Ru, Rh, Ir and NiAl, derived from measurements (three are those of functionals that match molecular beams, one of them RPBE), the mean absolute error was 0.41 eV (46% of the mean size) in rev-vdW-DF2, 0.50 (55%) in r²SCAN+rVV10, 0.35 (39%) in optB88-vdW and 0.16 (18%) in RPBE. On average rev-vdW-DF2 put the 7 from the gas 0.56 eV (77%) too low, the 5 splittings on the surface 0.29 eV (31%) too low and the 3 recombinations 0.28 eV (22%) too high. In rev-vdW-DF2, 29 differences between them of over 0.2 eV (0.87 on average) were 58% off, and 86% had the right sign. So rev-vdW-DF2 missed our pass mark (0.2 eV and 25%, with differences under 50% off and 85% right in sign). RPBE met it. Trends between faces are barely tested. No measured case had a halogen, a precursor or a large ligand, or was on Mo or a silicide.", "In all 26 whole reactions that were checked against tabulated enthalpies (of metal halides, carbonyls and RuO₄), all four methods put the way from the gaseous precursor to the film too far uphill, by a mean 1.6 to 1.9 eV a molecule (47% to 57% of the mean size). Their spread doesn't show this error, and how it's shared among the steps is unknown.", "A random 162 steps were searched again on PET-MAD alone, about three times as hard and from another seed. In rev-vdW-DF2 its top was over 0.1 eV lower (about 14% of a typical barrier) in 24, and that much higher in 11. Only 10 of the lower ones were converged saddles that lead to the products, and those were at most 0.5 eV lower.", "As a test of the program alone, VASP made r²SCAN+rVV10 single points on the same structures for 1099 steps of smaller fragments without spin. Its barriers differed from our DFT code's by a mean 0.004 eV (0.6% of their mean size), and by at most 0.03."], "outcome": "The top is a saddle that was converged on DFT's forces, with a negative curvature along its mode. DFT relaxations from its two sides gave the structures before and after it. Those could stop at 0.05 eV/Å, so either may be a shelf and no true minimum.", "top_above_the_reactants_eV": {"rev-vdW-DF2": 2.27, "r²SCAN+rVV10": 2.54, "optB88-vdW": 2.29, "RPBE": 2.41, "range": "0.27 eV, 11% of their mean size (0.27 eV without RPBE)"}, "reaction_energy_eV": {"rev-vdW-DF2": 2.21, "r²SCAN+rVV10": 2.44, "optB88-vdW": 2.24, "RPBE": 2.43, "range": "0.23 eV, 10% of their mean size (0.23 eV without RPBE)", "signs": "agree"}, "rates": {"about": "By transition-state theory, at kT/h over the highest in free energy of the top and the two sides, with no tunnelling, diffusion or count of equivalent paths. Where two fragments meet, a constant is per site, and is to be multiplied by both coverages. The adsorbate's atoms vibrate harmonically on a rigid slab, with imaginary modes and those under 50 cm⁻¹ raised to that, which understates the entropy of what is loosely bound.", "°C": [200, 300, 400], "forward": {"rev-vdW-DF2_zero_point_change_to_the_top_eV": -0.05, "rev-vdW-DF2_prefactor_over_the_top_at_300_°C_per_s": "9.3e+12", "log10_rate_constant_per_s": {"rev-vdW-DF2": [-10.8, -6.6, -3.6], "r²SCAN+rVV10": [-13.7, -9.0, -5.6], "optB88-vdW": [-11.0, -6.8, -3.8], "RPBE": [-12.3, -7.8, -4.7], "range": [2.9, 2.4, 2.0], "range_without_RPBE": [2.9, 2.4, 2.0]}}, "backward": {"rev-vdW-DF2_zero_point_change_to_the_top_eV": -0.05, "rev-vdW-DF2_prefactor_over_the_top_at_300_°C_per_s": "1.4e+12", "log10_rate_constant_per_s": {"rev-vdW-DF2": [12.1, 12.1, 12.1], "r²SCAN+rVV10": [11.7, 11.8, 11.8], "optB88-vdW": [12.1, 12.1, 12.1], "RPBE": [12.9, 12.8, 12.7], "range": [1.2, 1.0, 0.9], "range_without_RPBE": [0.4, 0.3, 0.3]}}}, "in_rev-vdW-DF2": {"apart": {"AlCl*": "Al to 4 W", "H*": "H to 3 W", "Al*": "Al to 4 W", "HCl*": "Cl to 1 W"}, "along_the_path": {"before": {"eV_against_the_top_on_the_structures_mesh": -2.27, "parting_Al1–Cl2_Å": 2.11, "forming_Cl2–H3_Å": 4.8, "bonded": "Al to 4 W; H to 3 W"}, "top": {"eV_against_the_top_on_the_structures_mesh": 0.0, "parting_Al1–Cl2_Å": 3.52, "forming_Cl2–H3_Å": 1.39, "bonded": "Al to 4 W"}, "after": {"eV_against_the_top_on_the_structures_mesh": 0.0, "parting_Al1–Cl2_Å": 3.77, "forming_Cl2–H3_Å": 1.35, "bonded": "Al to 4 W"}}, "at_the_top": {"bonds_to_the_slab_Å": {"Al1–W(s)": [2.58, 2.58, 2.92, 2.94]}, "own_bonds_Å": {"Cl2–H3": 1.39}, "bader_charge_e": 0.51, "bader_charges_e": {"Al1": 0.73, "Cl2": -0.39, "H3": 0.18}, "work_function_eV": {"clean": 5.02, "with_it": 5.02}, "d_band_centre_of_the_bonded_atoms_when_clean_eV": 0.0, "largest_move_of_a_slab_atom_Å": 0.07, "wavenumbers_cm-1": "43i 31 33 117 210 286 334 473 1600", "structure_Å": "Al1 0.00 0.00 1.97; Cl2 2.65 -1.88 3.33; H3 3.01 -2.13 2.01; W(s) 0.94 1.36 -0.01; W(s) 1.80 -1.27 0.06; W(s) -1.82 1.29 0.05; W(s) -0.97 -1.34 -0.01"}}, "run_times": ["a search for a fragment's poses with the learned potential PET-MAD (66 atoms): 61 s on 16 vCPUs (AMD EPYC).", "a search for a step's saddles with the learned potential PET-MAD (67 atoms): 2,083 s on 16 vCPUs (Intel Xeon).", "rev-vdW-DF2 search for a saddle and its ends in our DFT code, with the learned potential PET-MAD choosing the steps (67 atoms): 7,043 s on 16 vCPUs (Intel Xeon).", "rev-vdW-DF2 relaxation of a slab in our DFT code (64 atoms): 78 s on 16 vCPUs (Intel Xeon).", "rev-vdW-DF2 single point on a slab in our DFT code, with a search for lower electronic states, 3 runs (64 to 67 atoms): 122 to 541 s each on 16 vCPUs (AMD EPYC, Intel Xeon).", "r²SCAN+rVV10 single point on a slab in our DFT code, with a search for lower electronic states, 2 runs (64 to 67 atoms): 151 to 195 s each on 16 vCPUs (AMD EPYC).", "optB88-vdW single point on a slab in our DFT code, with a search for lower electronic states, 2 runs (64 to 67 atoms): 45 to 99 s each on 16 vCPUs (AMD EPYC, Intel Xeon).", "RPBE single point on a slab in our DFT code, with a search for lower electronic states, 2 runs (64 to 67 atoms): 29 to 46 s each on 16 vCPUs (AMD EPYC).", "searches for saddles and their ends with a learned potential, and not DFT (67 atoms): 38 s on one shared H100.", "rev-vdW-DF2 force constants of an adsorbate by finite differences in our DFT code (67 atoms): 713 s on 16 vCPUs (AMD EPYC)."]}